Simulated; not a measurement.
{"formula": "C14H11ClN2O4S", "space_group": "P2_1", "property": "electric field gradients and quadrupole couplings", "method": {"name": "r²SCAN+rVV10", "program": "dft", "known_error": "In our tests on 74 crystals, 83 quadrupole couplings of various elements lay typically 10% from the measured ones, and within 25% four times in five, though small ones can be far off."}, "notes": ["The gradients are for atoms at rest. Vzz is the tensor's principal value of largest size. A coupling is the size of eQVzz/h, for the isotope's tabulated quadrupole moment Q (Stone, IAEA, INDC(NDS)-0833, 2021). A site's number counts its element's sites in the structure's order.", "Our tests had no ²H, and no ¹⁴N in a molecule. Where water or a CH₃, NH₃ or NH₄ group turns, a measured coupling is an average, and can be far smaller.", "The remaining notes are on the crystal's structure and ground state.", "In a crystal of molecules, the gap in r²SCAN+rVV10 was typically 35 to 45% narrower than by G₀W₀ in our tests."], "caution": "Some of these results are doubtful; see the notes after them.", "structure": {"cell": {"a": 8.057, "b": 6.984, "c": 12.166, "beta": 103.46}, "sites": [["C", "2a", 0.0132, 0, 0.4714], ["C", "2a", 0.1142, 0.4663, 0.3522], ["C", "2a", 0.1233, 0.4988, 0.4659], ["C", "2a", 0.247, 0.578, 0.6582], ["C", "2a", 0.2644, 0.4825, 0.315], ["C", "2a", 0.2765, 0.5449, 0.5405], ["C", "2a", 0.2972, 0.269, 0.7718], ["C", "2a", 0.3567, 0.4447, 0.7435], ["C", "2a", 0.366, 0.8728, 0.1381], ["C", "2a", 0.4032, 0.1472, 0.8472], ["C", "2a", 0.4174, 0.5315, 0.3899], ["C", "2a", 0.426, 0.5621, 0.5042], ["C", "2a", 0.4288, 0.699, 0.1075], ["C", "2a", 0.4742, 0.996, 0.2112], ["H", "2a", -0.0057, 0.4286, 0.2948], ["H", "2a", -0.002, 0.5536, 0.6986], ["H", "2a", 0.0316, 0.825, 0.9234], ["H", "2a", 0.0548, 0.0691, 0.9267], ["H", "2a", 0.1664, 0.227, 0.7357], ["H", "2a", 0.2418, 0.8517, 0.6305], ["H", "2a", 0.2623, 0.4567, 0.227], ["H", "2a", 0.3565, 0.011, 0.8699], ["H", "2a", 0.426, 0.1321, 0.2327], ["H", "2a", 0.4531, 0.0978, 0.4391], ["H", "2a", 0.4676, 0.0449, 0.6409], ["O", "2a", 0.051, 0.7879, 0.1346], ["O", "2a", 0.1323, 0.1285, 0.1356], ["O", "2a", 0.1679, 0.9771, 0.5085], ["O", "2a", 0.2834, 0.7665, 0.6962], ["N", "2a", 0.0645, 0.5347, 0.6383], ["N", "2a", 0.1029, 0.9398, 0.9587], ["S", "2a", 0.1478, 0.9363, 0.0949], ["Cl", "2a", 0.3023, 0.5429, 0.0136]], "relaxed_in": "r²SCAN+rVV10", "starting_structure": "a measured one from the Crystallography Open Database"}, "values": {"sites": {"C1": {"Vzz_1e21_V_per_m2": 3.54, "asymmetry": 0.52}, "C2": {"Vzz_1e21_V_per_m2": 3.0, "asymmetry": 0.13}, "C3": {"Vzz_1e21_V_per_m2": 2.14, "asymmetry": 0.62}, "C4": {"Vzz_1e21_V_per_m2": -2.66, "asymmetry": 0.79}, "C5": {"Vzz_1e21_V_per_m2": 3.01, "asymmetry": 0.06}, "C6": {"Vzz_1e21_V_per_m2": 2.59, "asymmetry": 0.67}, "C7": {"Vzz_1e21_V_per_m2": 3.25, "asymmetry": 0.08}, "C8": {"Vzz_1e21_V_per_m2": 2.47, "asymmetry": 0.47}, "C9": {"Vzz_1e21_V_per_m2": -1.76, "asymmetry": 0.32}, "C10": {"Vzz_1e21_V_per_m2": 2.79, "asymmetry": 0.34}, "C11": {"Vzz_1e21_V_per_m2": 3.46, "asymmetry": 0.04}, "C12": {"Vzz_1e21_V_per_m2": 3.0, "asymmetry": 0.07}, "C13": {"Vzz_1e21_V_per_m2": -3.15, "asymmetry": 0.71}, "C14": {"Vzz_1e21_V_per_m2": 3.05, "asymmetry": 0.34}, "H1": {"Vzz_1e21_V_per_m2": 2.83, "asymmetry": 0.05, "isotope": "2H", "quadrupole_coupling_size_MHz": 0.196, "highest_NQR_line_MHz": 0.149}, "H2": {"Vzz_1e21_V_per_m2": 3.61, "asymmetry": 0.16, "isotope": "2H", "quadrupole_coupling_size_MHz": 0.249, "highest_NQR_line_MHz": 0.197}, "H3": {"Vzz_1e21_V_per_m2": 3.21, "asymmetry": 0.19, "isotope": "2H", "quadrupole_coupling_size_MHz": 0.222, "highest_NQR_line_MHz": 0.177}, "H4": {"Vzz_1e21_V_per_m2": 3.1, "asymmetry": 0.19, "isotope": "2H", "quadrupole_coupling_size_MHz": 0.214, "highest_NQR_line_MHz": 0.171}, "H5": {"Vzz_1e21_V_per_m2": 2.84, "asymmetry": 0.06, "isotope": "2H", "quadrupole_coupling_size_MHz": 0.196, "highest_NQR_line_MHz": 0.15}, "H6": {"Vzz_1e21_V_per_m2": 2.97, "asymmetry": 0.18, "isotope": "2H", "quadrupole_coupling_size_MHz": 0.205, "highest_NQR_line_MHz": 0.163}, "H7": {"Vzz_1e21_V_per_m2": 2.89, "asymmetry": 0.06, "isotope": "2H", "quadrupole_coupling_size_MHz": 0.2, "highest_NQR_line_MHz": 0.153}, "H8": {"Vzz_1e21_V_per_m2": 2.81, "asymmetry": 0.08, "isotope": "2H", "quadrupole_coupling_size_MHz": 0.194, "highest_NQR_line_MHz": 0.149}, "H9": {"Vzz_1e21_V_per_m2": 2.83, "asymmetry": 0.05, "isotope": "2H", "quadrupole_coupling_size_MHz": 0.196, "highest_NQR_line_MHz": 0.149}, "H10": {"Vzz_1e21_V_per_m2": 2.87, "asymmetry": 0.06, "isotope": "2H", "quadrupole_coupling_size_MHz": 0.198, "highest_NQR_line_MHz": 0.152}, "H11": {"Vzz_1e21_V_per_m2": 2.91, "asymmetry": 0.04, "isotope": "2H", "quadrupole_coupling_size_MHz": 0.201, "highest_NQR_line_MHz": 0.153}, "O1": {"Vzz_1e21_V_per_m2": 11.8, "asymmetry": 0.2, "isotope": "17O", "quadrupole_coupling_size_MHz": 7.33, "highest_NQR_line_MHz": 2.18}, "O2": {"Vzz_1e21_V_per_m2": 12.2, "asymmetry": 0.09, "isotope": "17O", "quadrupole_coupling_size_MHz": 7.52, "highest_NQR_line_MHz": 2.25}, "O3": {"Vzz_1e21_V_per_m2": -13.4, "asymmetry": 0.43, "isotope": "17O", "quadrupole_coupling_size_MHz": 8.28, "highest_NQR_line_MHz": 2.4}, "O4": {"Vzz_1e21_V_per_m2": 16.3, "asymmetry": 0.93, "isotope": "17O", "quadrupole_coupling_size_MHz": 10.1, "highest_NQR_line_MHz": 2.71}, "N1": {"Vzz_1e21_V_per_m2": -8.32, "asymmetry": 0.07, "isotope": "14N", "quadrupole_coupling_size_MHz": 4.11, "highest_NQR_line_MHz": 3.16}, "N2": {"Vzz_1e21_V_per_m2": -9.14, "asymmetry": 0.51, "isotope": "14N", "quadrupole_coupling_size_MHz": 4.52, "highest_NQR_line_MHz": 3.96}, "S": {"Vzz_1e21_V_per_m2": 2.9, "asymmetry": 0.48, "isotope": "33S", "quadrupole_coupling_size_MHz": 4.86, "highest_NQR_line_MHz": 2.52}, "Cl": {"Vzz_1e21_V_per_m2": 35.9, "asymmetry": 0.13, "Vzz_axis": "towards a neighbouring C", "isotope": "35Cl", "quadrupole_coupling_size_MHz": 70.8, "highest_NQR_line_MHz": 35.5}}}, "ground_state": {"method": "r²SCAN+rVV10", "program": "dft", "energy_above_hull_meV_per_atom": 264, "magnetic_order": "none"}, "notes_on_the_results": {"notes": ["Among the atoms of Cl, Vzz lies along 2 different directions.", "By Löwdin's projections, Cl's p orbital along the axis of Vzz holds 1.26 electrons, and the two across it 1.93 each on average. These counts move charge from anions to cations, so they compare only between sites with like neighbours, and to about 0.03 electron. In our tests such counts followed large changes of a gradient, but not always those of about 10%.", "Where the asymmetry is near 1, Vzz's sign and axis say little."]}, "run_times": {"this_property": ["r²SCAN+rVV10 single point with electric field gradients (66 atoms, 60 k-points): 43 s on 16 vCPUs (Intel Xeon).", "r²SCAN+rVV10 single point (66 atoms, 60 k-points): 38 s on 16 vCPUs (AMD EPYC).", "Together these used 22 vCPU-minutes."]}}